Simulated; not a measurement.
{"formula": "Fe5Si3", "space_group": "I4/mcm", "property": "magnetic moments under pressure", "method": {"name": "r²SCAN, from cells of slightly less and more volume with the shape and atoms relaxed, at 0 K", "program": "dft", "known_error": "In our tests of r²SCAN on three strongly magnetic metals, the net moment's fall with pressure was within 12% of the measured one in two of them, but three times too small in YFe₂, and in 29 crystals whose d ln m/d ln V was 1 or more, another meta-GGA found no magnetic order in half, and typically differed by a factor of two in the rest."}, "notes": ["The remaining notes are on the crystal's structure and ground state.", "r²SCAN puts the magnetic metals Cr, Fe and Co too low in energy beside many of their compounds, so one that has been made can seem unstable, most of all where that element is among its competing phases.", "r²SCAN can give a metal moments that are too large, or that the real one lacks, and can choose the wrong order."], "values": {"log_moment_slope_with_log_volume": 1.02, "hydrostatic_bulk_modulus_GPa": 186}, "measured": ["Measured on Fe5Si3 (hexagonal P6_3/mcm, P63/mcm): bulk modulus 215 GPa (298 K, third-order Birch-Murnaghan fit, V0 fixed, ADXRD in DAC).", "Measured on Fe5Si3 (hexagonal P6_3/mcm, P63/mcm): bulk modulus 215 GPa (298 K, third-order Birch-Murnaghan fit, high-pressure X-ray diffraction).", "Measured on Fe5Si3 (P63/mcm): bulk modulus 215 GPa (give or take 14, at room temperature, by high-pressure x-ray diffraction, on a powder)."], "structure": {"cell": {"a": 8.871, "c": 4.603}, "sites": [["Fe", "4b", 0, 0.5, 0.25], ["Fe", "16k", 0.0753, 0.2216, 0], ["Si", "4a", 0, 0, 0.25], ["Si", "8h", 0.1651, 0.6651, 0]], "relaxed_in": "r²SCAN", "starting_structure": "a calculated one from the Alexandria database"}, "ground_state": {"method": "r²SCAN", "program": "dft", "energy_above_hull_meV_per_atom": 9, "magnetic_order": "antiferromagnetic"}, "notes_on_the_results": {"notes": ["With 2% less and more volume (steps of 0.02 in ln V), and the shape and atoms relaxed, in the same magnetic order, the pressure changes by +3.90 and −3.54 GPa, which is a bulk modulus of 186 GPa. Each 1% of volume changes a by 0.31% and c by 0.39%.", "The integral of the spin density's size, which is 1.49 μB per atom, changes by −2.04% when squeezed and by +2.02% when stretched, so d ln m/d ln V is 1.02."]}, "run_times": {"this_property": ["r²SCAN relaxation in a fixed cell, 6 runs (32 atoms, 288 k-points, spin-polarised): from 76 s (2 steps) to 2.6 min (3 steps) on 16 vCPUs (Intel Xeon), summing to 11 min."]}}